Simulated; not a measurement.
{"property": "formation energy and charge levels of a defect in a 2D semiconductor or insulator", "host": "monolayer SnS₂ (1T)", "formula": "SnS2", "defect": "Al on a site of S", "symbol": "Al_S", "series": ["Atoms on a site of S, in monolayer SnS₂, with what is put in changing", "Monolayers with Al on the site of an anion, with the host changing"], "method": "Plane-wave PAW DFT in our DFT code, on a free-standing monolayer that repeats only in its plane, with no symmetry and no vibrations. r²SCAN+rVV10 made 111 rough relaxations in a cell of 36 sites at one k-point, from different sites, remade bonds, random moves and net spins, and from the lowest neutral shapes among 120 relaxations in the learned potential PET-MAD and in another. r²SCAN+rVV10 relaxed the lowest few at each charge in the main cell of 108 sites at Γ, and HSE06, which has no dispersion here, relaxed the lowest few of those, and each charge's shape at the next. r²SCAN+rVV10 also tried HSE06's lowest. rev-vdW-DF2 relaxed only r²SCAN+rVV10's lowest, or failing that HSE06's. Each of these three functionals has its own lattice, which is held. Forces were brought under 0.025 eV/Å. The charges from −2 to +2 were tried. The screened hybrid is a single point on HSE06's structure. It is r²SCAN with a share of exact exchange that follows the sheet's calculated screening, from 13% at short range to 100% at long range. Spin–orbit coupling is only in the values that name it, which are single points with any moment along the normal. Each listed charge's lowest state in the main cell was tested by our DFT code's search for lower electronic states. A charged cell is corrected to a lone defect by our own form of the dielectric-slab correction (after Komsa and others, Phys. Rev. X 4, 031044), with r²SCAN+rVV10's static polarisabilities and the far atoms' potentials.", "lab_check_and_known_error": "This kind missed its lab check for levels, sites and ionisation energies, and passed it for the type of doping. The levels were measured by tunnelling in Mo and W dichalcogenides on substrates, while these sheets are free, and are themselves uncertain by 0.1 to 0.35 eV. With spin–orbit shifts added, HSE06's one-electron levels missed 21 measured depths by 0.30 eV on average (14% of the gap, against a mark of 10%), mostly by being shallower, and ordered 87% of clearly different pairs rightly. Its charge transition levels missed 12 by 0.29 eV (15%), the screened hybrid's by 0.27 (14%), and both ordered only 55% rightly. HSE06 had the measured type of doping in 24 of 26 cases, and the site, shape or spin in 10 of 14, some of them measured on thicker crystals, and two hosts' ionisation energies missed by 3% on average. Before doubtful measurements were set aside those were 25 of 29, 10 of 15 and, for three hosts, 6%. No formation energy was checked against a measurement. In r²SCAN+rVV10, and mostly in Mo and W dichalcogenides, a cell about twice as large moved formation energies and levels by 0.02 eV on average (under 1% of the mean energy or gap), though a shallow carrier's can move by 0.2. In that functional VASP repeated 49 formation energies to 0.02 eV on average (0.7% of their mean size), and 99 levels to under 0.01 eV (0.3% of the gap). In 59 cases from across this kind, a search with three times the starts found an HSE06 state that was over 0.1 eV lower (4% of a typical gap) at 10 of 195 charges, by up to 0.85 eV, though at none in a Mo or W dichalcogenide.", "definitions": "A defect counts as named while its guests stay near their sites and no other atom leaves its own by most of a bond. Other defects of the same atoms, such as swaps, weren't searched in full. Charge transition levels are thermodynamic, between the lowest shapes and spins found at each charge, and include the weakly screened energy of charging a sheet in vacuum. Of the band gaps, only the screened hybrid's and G₀W₀'s have that energy too, so a level just beyond another method's edge (a negative depth) can be inside a free sheet's gap. The screened hybrid's depths can be a few tenths of an eV too large, as its gap is mostly wider than G₀W₀'s and lacks spin–orbit coupling. A substrate or a dielectric would narrow the gap, and make donors and acceptors shallower. A carrier spreads over the cell if its mean weight on the outer half of the atoms is over 60% of that on all. A charge that is only such a carrier isn't counted, and a method that doesn't hold a charge has no value for its levels. A defect that is positive at mid-gap acts as a donor, and one that is negative as an acceptor, while a neutral one may still be a deep trap. There two charges are given where a level lies within 0.1 eV, and a neutral defect's spread carrier counts as given up. The screening length is 2π times the in-plane polarisability. One-electron levels are Kohn–Sham eigenvalues above that method's valence band, aligned by the far atoms with no charge correction. They're among the ten bands on either side of the last filled one, less those that spread over the cell. Without spin or spin–orbit coupling each holds two electrons. HSE06's solid reservoirs have r²SCAN+rVV10's cells, which are scaled to its own minimum unless they hold layers, chains or molecules. In a limit that is rich in one of the host's elements, the monolayer sets the other's, and no further compound is considered. A method in which the monolayer is unstable against its elements has no such limits. Heights count from the bent sheet, and nearest atoms are in Å from the defect's middle, with z along the normal. Moments are Hirshfeld's. A small v is a vacancy.", "notes": ["In HSE06 and r²SCAN+rVV10 neutral Al_S is metastable, since the same atoms are lower as another defect, which is described at the end. No barrier between them was calculated, and no other neutral value is of that form.", "Al_S(-1) is counted, in r²SCAN+rVV10 and the runs that start from it, with another shape. There: One Al lies 0.05 Å inwards from a site of S, with 3 Sn at 2.62 Å. The sheet bends by 0.1 Å across the cell.", "At the charge +2 the atoms ended in HSE06 as another defect than when neutral, or didn't settle, so the levels and the stable charges leave it out.", "At the charge +1 the atoms ended in HSE06 as another defect than when neutral, or didn't settle, so the levels and the stable charges leave it out.", "At the charge 0 the atoms ended as another defect than HSE06's, or didn't settle, in rev-vdW-DF2, so those values are left out."], "host_values": {"lattice_constants_Å": {"HSE06": [3.66], "r²SCAN+rVV10": [3.655], "rev-vdW-DF2": [3.683]}, "bonds_in_HSE06_Å": {"Sn–S": [2.56]}, "band_gap_eV": {"HSE06": 2.52, "screened hybrid": 3.58, "r²SCAN+rVV10": 1.95, "rev-vdW-DF2": 1.48, "r²SCAN+rVV10 with spin–orbit coupling": 1.96, "G₀W₀ from r²SCAN, on HSE06's structure": 3.38}, "valence_band_from_the_vacuum_eV": {"HSE06": -7.44, "screened hybrid": -8.03, "r²SCAN+rVV10": -7.11, "rev-vdW-DF2": -6.95, "r²SCAN+rVV10 with spin–orbit coupling": -7.11}, "static_screening_length_in_r²SCAN+rVV10_Å": 46.2, "carriers_trapped_by_the_perfect_sheet": {"about": "In the same cells and methods, the sheet with no defect was searched for a pair of holes or of electrons that traps itself, from joined atoms and broken bonds, and in HSE06 for a single carrier, from a few distortions. A positive depth means that they are lower trapped than in the band, and a negative one that the state is metastable. No barrier to trapping was calculated, and none of this was checked against a measurement.", "states": [{"carriers": "two holes", "structure_in_HSE06": "Of the host's atoms, these have drawn together: S–S from 3.66 to 2.11 Å. Of the host's atoms, these have drawn apart: S–Sn from 2.56 to 3.73 Å and S–Sn from 2.56 to 3.74 Å. The sheet bends by 0.2 Å across the cell.", "transition": "(+2/0)", "above_the_valence_band_eV": {"HSE06": 0.08, "screened hybrid": 0.51, "r²SCAN+rVV10": -0.37}}]}, "formation_energy_eV_per_formula_unit": {"HSE06": -1.36, "r²SCAN+rVV10": -1.38, "rev-vdW-DF2": -1.11}}, "formation_energy_when_neutral_eV": {"caution": "Some of these results are doubtful; see the notes after them.", "from fcc Al and α-S": {"HSE06": 3.19, "r²SCAN+rVV10": 3.43}, "on the two limits": "They are lower bounds, since a guest's own compounds with the host's elements may form first, which can raise them by several eV.", "Sn-rich, with Al from fcc Al": {"HSE06": 2.51, "r²SCAN+rVV10": 2.74}, "S-rich, with Al from fcc Al": {"HSE06": 3.19, "r²SCAN+rVV10": 3.43}, "notes_on_the_results": {"caution": ["At the charge 0 the same atoms were 2.5 eV lower as another defect, in HSE06, which isn't counted."]}}, "charge_with_the_Fermi_level_at_mid_gap": {}, "charges_stable_within_the_gap": {"HSE06": [0, -1], "screened hybrid": [0, -1, -2]}, "charge_transition_levels": [{"transition": "(0/-1)", "caution": "Some of these results are doubtful; see the notes after them.", "from_the_vacuum_eV": {"HSE06": -5.13, "screened hybrid": -5.1, "r²SCAN+rVV10": -5.19, "r²SCAN+rVV10 with spin–orbit coupling": -5.19}, "above_the_valence_band_eV": {"HSE06": 2.31, "screened hybrid": 2.92, "r²SCAN+rVV10": 1.93, "r²SCAN+rVV10 with spin–orbit coupling": 1.92}, "below_the_conduction_band_eV": {"HSE06": 0.21, "screened hybrid": 0.66, "r²SCAN+rVV10": 0.03, "r²SCAN+rVV10 with spin–orbit coupling": 0.04}, "notes_on_the_results": {"caution": ["At the charge -1, r²SCAN+rVV10 has another shape or spin than HSE06, and rev-vdW-DF2 starts from that. At the charge 0 the same atoms were 2.5 eV lower as another defect, in HSE06, which isn't counted. At the charge -1 the same atoms were 1.3 eV lower as another defect, in r²SCAN+rVV10's rough search, which isn't counted."]}}, {"transition": "(-1/-2)", "caution": "Some of these results are doubtful; see the notes after them.", "from_the_vacuum_eV": {"HSE06": -4.44, "screened hybrid": -4.71, "r²SCAN+rVV10": -4.53, "rev-vdW-DF2": -4.67, "r²SCAN+rVV10 with spin–orbit coupling": -4.52}, "above_the_valence_band_eV": {"HSE06": 3.0, "screened hybrid": 3.31, "r²SCAN+rVV10": 2.59, "rev-vdW-DF2": 2.28, "r²SCAN+rVV10 with spin–orbit coupling": 2.59}, "below_the_conduction_band_eV": {"HSE06": -0.47, "screened hybrid": 0.27, "r²SCAN+rVV10": -0.63, "rev-vdW-DF2": -0.8, "r²SCAN+rVV10 with spin–orbit coupling": -0.63}, "notes_on_the_results": {"caution": ["At the charge -1, r²SCAN+rVV10 has another shape or spin than HSE06, and rev-vdW-DF2 starts from that. At the charge -1 the same atoms were 1.3 eV lower as another defect, in r²SCAN+rVV10's rough search, which isn't counted. At the charge -2 the same atoms were 0.5 eV lower as another defect, in r²SCAN+rVV10's rough search, which isn't counted."]}}], "agreement_of_the_methods": "HSE06 and r²SCAN+rVV10 agree on the sign of the formation energy from the elements, and span 0.24 eV, or 7% of the largest. From the vacuum, the 3 functionals' (0/-1) levels span 0.09 eV, or 4% of HSE06's gap. From the vacuum, the 4 functionals' (-1/-2) levels span 0.27 eV, or 11% of HSE06's gap.", "states": [{"charge": 0, "method": "HSE06", "net_spin_μB": 1, "structure": "One Sn lies 1.27 Å along the normal and 0.33 Å sideways from a site of Sn, with 4 S at 2.36, 2.38, 2.41 and 2.51 Å. From it, that site's other neighbours are 1 S at 3.70 Å. One Al lies 0.22 Å outwards and 1.31 Å sideways from a site of S, with 2 S at 2.38 and 2.43 Å and 1 Sn at 3.00 Å. From it, that site's other neighbours are 1 Sn at 3.46 Å. Those two sites are 2.56 Å apart. Of the host's atoms, these have drawn apart: S–Sn from 2.56 to 3.20 Å. The sheet bends by 0.3 Å across the cell.", "largest_moments_μB": ["Al 0.38", "Sn 0.12", "S 0.12"], "Bader_charges_e": ["Sn +1.57", "Al +1.21"], "one_electron_levels_in_the_gap_eV": {"HSE06": ["0.07: up, filled, 79% on S, 11% on Al, 9% on Sn", "1.21: up, filled, 63% on S, 33% on Sn", "1.66: up, filled, 48% on S, 30% on Al, 22% on Sn", "0.29: down, filled, 68% on S, 19% on Al, 13% on Sn", "1.30: down, filled, 63% on S, 34% on Sn"], "r²SCAN+rVV10 with spin–orbit coupling": ["0.04: filled", "0.09: filled", "0.19: filled", "1.13: filled", "1.21: filled", "1.43: filled", "1.87 (×2): empty"]}, "nearest_atoms": ["Sn -0.33 -0.84 -1.43", "Al 0.36 0.15 1.57", "S -1.41 -1.33 0.78", "Sn 1.71 2.50 0.28", "S -2.22 0.27 -2.30", "S 1.83 -1.72 1.44", "S 1.77 0.27 -1.63", "S 0.03 -3.18 -1.93", "Sn -1.74 2.42 0.02", "Sn -3.76 -0.58 -0.41", "S 3.79 1.28 1.57", "S 0.12 3.69 -1.42", "Sn 1.85 -3.88 -0.08", "Sn -1.85 -4.01 -0.34", "Sn 3.66 -0.70 0.04", "S -1.85 4.59 1.52", "S 1.81 4.69 1.66", "S -3.89 1.22 1.30", "S -3.65 -2.85 -1.63"], "next_states_found": [{"higher_by_eV": {"HSE06": 0.48}, "net_spin_μB": 3, "structure": "One Al lies 0.45 Å outwards from a site of S, with 3 Sn at 2.93 Å."}]}, {"charge": -1, "method": "HSE06", "net_spin_μB": 0, "structure": "One Al lies 1.00 Å beyond the sheet's outer plane of atoms, bridging two atoms, with 2 S at 2.46 and 2.68 Å. A site of S is empty, and around it Sn–Sn is 3.31, 3.76 and 4.13 Å, against 3.66 Å in the perfect sheet. Of the host's atoms, these have drawn apart: S–Sn from 2.56 to 3.16 Å and S–Sn from 2.56 to 3.55 Å. The sheet bends by 0.4 Å across the cell.", "Bader_charges_e": ["Al +0.85"], "one_electron_levels_in_the_gap_eV": {"HSE06": ["0.21: filled, 87% on S, 9% on Sn", "0.33: filled, 63% on S, 26% on Al, 10% on Sn", "1.27: filled, 56% on S, 25% on Sn, 19% on Al", "1.46: filled, 60% on S, 34% on Sn, 6% on Al"], "r²SCAN+rVV10 with spin–orbit coupling": ["0.12 (×6): filled", "1.11 (×4): filled"]}, "charge_correction_eV": 0.55, "nearest_atoms": ["Al 0.18 -0.74 2.24", "Sn 1.45 1.83 0.33", "S 1.69 -2.52 1.47", "Sn -1.83 1.79 -0.06", "S -1.66 -2.15 0.89", "Sn -0.43 -1.51 -1.19", "S -2.00 3.97 1.48", "S 1.65 -0.43 -1.56", "S 3.64 0.56 1.67", "S -0.06 3.12 -1.53", "S -4.02 0.54 1.31", "S 1.63 4.15 1.66"], "next_states_found": [{"higher_by_eV": {"HSE06": 0.02}, "net_spin_μB": 0, "structure": "One Al lies 0.07 Å inwards from a site of S, with 3 Sn at 2.62 Å. The sheet bends by 0.2 Å across the cell."}, {"higher_by_eV": {"HSE06": 0.16}, "net_spin_μB": 2, "structure": "One Sn lies 1.23 Å along the normal and 0.31 Å sideways from a site of Sn, with 4 S at 2.38 (×2), 2.40 and 2.48 Å. From it, that site's other neighbours are 1 S at 3.70 Å. One Al lies 0.24 Å outwards and 1.32 Å sideways from a site of S, with 2 S at 2.35 Å and 1 Sn at 2.94 Å. From it, that site's other neighbours are 1 Sn at 3.56 Å. Those two sites are 2.56 Å apart. Of the host's atoms, these have drawn apart: S–Sn from 2.56 to 3.04 Å and S–Sn from 2.56 to 3.16 Å. The sheet bends by 0.3 Å across the cell."}]}, {"charge": -2, "method": "HSE06", "net_spin_μB": 1, "structure": "One Al lies 0.26 Å outwards from a site of S, with 3 Sn at 2.71 Å.", "largest_moments_μB": ["Al 0.58", "S 0.08", "S 0.08", "S 0.07"], "Bader_charges_e": ["Al +1.01"], "one_electron_levels_in_the_gap_eV": {"HSE06": ["0.08: up, filled, 92% on S, 8% on Sn", "0.18 (×3): up, filled, 92% on S, 8% on Sn", "1.28 (×2): up, filled, 63% on S, 25% on Sn, 12% on Al", "1.44: up, filled, 47% on Al, 38% on S, 15% on Sn", "0.09: down, filled, 92% on S, 8% on Sn", "0.18: down, filled, 93% on S, 7% on Sn", "0.22 (×2): down, filled, 92% on S, 8% on Sn", "1.39 (×2): down, filled, 63% on S, 26% on Sn, 12% on Al"], "r²SCAN+rVV10 with spin–orbit coupling": ["0.08 (×2): filled", "0.20 (×4): filled", "0.23 (×2): filled", "1.23 (×2): filled", "1.29 (×3): filled"]}, "charge_correction_eV": 2.36, "nearest_atoms": ["Al 0.00 0.00 1.77", "Sn -1.81 1.05 0.04", "Sn 1.81 1.05 0.04", "Sn 0.00 -2.08 0.03", "S 0.00 2.27 -1.47", "S -1.96 -1.12 -1.48", "S 1.96 -1.12 -1.48", "S 2.00 -3.27 1.58", "S -2.00 -3.27 1.58", "S 1.84 3.38 1.58", "S -1.84 3.38 1.58", "S 3.84 -0.09 1.58", "S -3.84 -0.08 1.58"], "next_states_found": [{"higher_by_eV": {"HSE06": 0.26}, "net_spin_μB": 1, "structure": "One Al lies 0.92 Å beyond the sheet's outer plane of atoms, bridging two atoms, with 2 S at 2.48 and 2.53 Å. A site of S is empty, and around it Sn–Sn is 3.31, 3.78 and 4.10 Å, against 3.66 Å in the perfect sheet. Of the host's atoms, these have drawn apart: S–Sn from 2.56 to 3.12 Å and S–Sn from 2.56 to 3.56 Å. The sheet bends by 0.4 Å across the cell."}]}], "lowest_neutral_shapes_of_the_search": [{"method": "r²SCAN+rVV10, roughly, in the small cell", "above_the_lowest_eV": 0.0, "net_spin_μB": 1, "structure": "One Al lies 0.49 Å outwards and 0.61 Å sideways from a site of S, with 1 S at 2.40 Å and 2 Sn at 2.71 and 3.01 Å. From it, that site's other neighbours are 1 Sn at 3.25 Å. Of the host's atoms, these have drawn apart: S–Sn from 2.57 to 3.45 Å. The sheet bends by 0.2 Å across the cell."}, {"method": "r²SCAN+rVV10, roughly, in the small cell", "above_the_lowest_eV": 0.07, "net_spin_μB": 1, "structure": "One Sn lies 1.24 Å along the normal and 0.30 Å sideways from a site of Sn, with 4 S at 2.37, 2.41 (×2) and 2.54 Å. From it, that site's other neighbours are 1 S at 3.61 Å. One Al lies 0.29 Å outwards and 1.26 Å sideways from a site of S, with 2 S at 2.37 and 2.42 Å and 1 Sn at 2.99 Å. From it, that site's other neighbours are 1 Sn at 3.40 Å. Those two sites are 2.57 Å apart. Of the host's atoms, these have drawn apart: S–Sn from 2.57 to 3.09 Å. The sheet bends by 0.2 Å across the cell."}, {"method": "r²SCAN+rVV10, roughly, in the small cell", "above_the_lowest_eV": 0.16, "net_spin_μB": 1, "structure": "One Al lies 0.53 Å outwards and 0.12 Å sideways from a site of S, with 2 Sn at 2.76 Å. From it, that site's other neighbours are 1 Sn at 3.47 Å. The sheet bends by 0.1 Å across the cell."}, {"method": "r²SCAN+rVV10, roughly, in the small cell", "above_the_lowest_eV": 0.36, "net_spin_μB": 1, "structure": "One Al lies 0.06 Å sideways from a site of S, with 3 Sn at 2.63, 2.69 and 2.78 Å."}], "the_same_neutral_atoms_as_another_defect": {"lower_by_eV": {"HSE06": 2.55, "r²SCAN+rVV10": 2.65}, "method": "HSE06", "net_spin_μB": 1, "structure": "One Sn lies 0.89 Å outwards and 1.38 Å sideways from a site of S, with 2 S at 2.58 and 2.64 Å and 1 Sn at 3.26 Å. From it, that site's other neighbours are 1 Sn at 4.15 Å. One Al lies 0.94 Å along the normal and 0.28 Å sideways from a site of Sn, with 4 S at 2.27 (×3) and 2.34 Å. From it, that site's other neighbours are 1 S at 3.57 Å. Those two sites are 2.56 Å apart. The sheet bends by 0.3 Å across the cell."}, "run_times": ["r²SCAN+rVV10 single point in our DFT code (36 atoms): 12 s on 4 vCPUs (AMD EPYC).", "r²SCAN+rVV10 rough relaxations of the search, up to eight in turn, in our DFT code, 23 runs (36 atoms): 45 to 1,729 s each on 4 vCPUs (AMD EPYC, Intel Xeon).", "relaxations with a learned potential, and not DFT (36 atoms): 13 s on one shared H100.", "relaxations with the learned potential PET-MAD, and not DFT (36 atoms): 110 s on 16 vCPUs (Intel Xeon).", "r²SCAN+rVV10 single point in our DFT code, 7 runs (108 atoms): 27 to 104 s each on 16 vCPUs (AMD EPYC, Intel Xeon).", "r²SCAN+rVV10 relaxation in our DFT code, 18 runs (108 atoms): 53 to 879 s each on 16 vCPUs (AMD EPYC, Intel Xeon).", "HSE06 single point in our DFT code (108 atoms): 14 s on one H100.", "HSE06 relaxation in our DFT code, 23 runs (108 atoms): 14 to 44 s each on one H100.", "r²SCAN+rVV10 search for a lower electronic state in our DFT code, 8 runs (108 atoms): 190 to 1,177 s each on 16 vCPUs (Intel Xeon).", "HSE06 search for a lower electronic state in our DFT code, 8 runs (108 atoms): 25 to 51 s each on one H100.", "screened hybrid single point in our DFT code (108 atoms): 26 s on one H200.", "screened hybrid single point with a search for a lower electronic state in our DFT code, 5 runs (108 atoms): 36 to 73 s each on one H100.", "rev-vdW-DF2 single point in our DFT code (108 atoms): 23 s on 16 vCPUs (AMD EPYC).", "rev-vdW-DF2 relaxation with a search for a lower electronic state in our DFT code, 5 runs (108 atoms): 95 to 500 s each on 16 vCPUs (AMD EPYC, Intel Xeon).", "r²SCAN+rVV10 spin–orbit single point in our DFT code (108 atoms): 13 s on one H200.", "r²SCAN+rVV10 spin–orbit single point with a search for a lower electronic state in our DFT code, 5 runs (108 atoms): 14 to 30 s each on one H100."]}